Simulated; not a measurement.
{"defect": "Ga in place of As (an antisite)", "place": "4.7 Å into the In₀.₅Ga₀.₅As from interface 2, the lower cation-terminated (001) face of In₀.₅Ga₀.₅As under Al₂O₃", "stack": "Al₂O₃ on cation-terminated In₀.₅Ga₀.₅As(001)", "series": ["Ga on the As site of In₀.₅Ga₀.₅As in a stack of Al₂O₃ on cation-terminated In₀.₅Ga₀.₅As(001), by its depth at interface 2, the lower cation-terminated (001) face of In₀.₅Ga₀.₅As under Al₂O₃"], "model": "The clean cell has 262 atoms and is 11.8 × 11.7 Å in the plane. It repeats 19 Å of In₀.₅Ga₀.₅As and 13 Å of amorphous Al₂O₃, with no vacuum. The cell is a periodic stack of 19 Å of In₀.₅Ga₀.₅As(001), at its own r²SCAN lattice in the plane, and 13 Å of amorphous Al₂O₃, of about 3.2 g/cm³. The alloy is ordered, with In and Ga in alternate planes that are normal to the interface. The channel's two faces have 19 In–O, 14 Ga–O and 2 Ga–H bonds. The film has just enough oxygen to close every shell. The learned potentials NEP89 and PET-MAD melted the film and cooled it over about 140 ps, with restraints that kept the faces' chosen bonds, the layers and a small dipole, and kept it from crystallising. It was chosen from several such quenches for a clean gap and a weak field in the channel, in r²SCAN. r²SCAN made and undid 12 defects in it, to let it settle, and relaxed its atoms and its period. A real interface has many local structures, and this is only one model. The disorder of so small a cell leaves a built-in field of about 0.5 V/nm in the film, in HSE06, which shifts its levels with depth.", "method": "Plane-wave PAW DFT in our DFT code, with waves that fade out about a cutoff of 510 eV and end at 561, the one k-point (¼, ¼, ¼) and 0.01 eV of Gaussian smearing. The meta-GGA r²SCAN and the screened hybrid HSE06 each relaxed all the atoms, at a fixed lattice. The learned potential PET-MAD, which knows no charge, relaxed 46 starts near this site and proposed 10 forms. Rough neutral single points, and then the relaxed states' orbitals, suggested which charges could be stable with the Fermi level between about -0.3 and 1.1 eV on HSE06's scale below. No charge past ±4 was tried, nor past ±2 in a cell that differs from the clean one only by an O atom or an added H. r²SCAN relaxed the likeliest forms, and some that were built by rule, with the charge +4, +3, +2, +1, 0, −1 or −2. In each charge that it held, it also relaxed any new form among the lowest two that another learned potential found from those forms and 32 or more distortions. That search had two rounds, whose starts and forms are counted together, repeats included. The second had more and other distortions, and handed up to twice as many forms to r²SCAN. HSE06 relaxed the lowest of them and further starts, with the charge +2, +1, 0, −1 or −2. Each charge's lowest state was then solved again, in every functional, with a free spin and a search for lower electronic states. A charge counts only if it stays at the defect. Its periodic images are removed by this study's own solution of Komsa and Pasquarello's model, with a Gaussian charge and a fitted dipole between layers of calculated permittivity, lined up at the far atoms. As a check, HSE06 relaxed each state again in a cell of twice the area, without that search. A layer's band edges are calculated apart, in the same functional on a k-mesh, and lined up by the potential at its inner atoms. They are the bulk material's, and lack a thin layer's confinement, though a monolayer's are those of the lone sheet. A crystal's have r²SCAN's shift from spin–orbit coupling, which nothing else has, and a glass's lie in the tails of its bands. No energy has vibrations or temperature.", "known_errors": "Against 10 measured levels of dangling bonds at Si and SiC under SiO₂, HSE06 was 0.58 eV off on average (28% of the gap). That failed our check, as it did no better between like cases than predicting no change. On Si its +1/0 levels were on average 0.31 eV too low (28%), and its 0/−1 levels 0.13 eV too high (12%). On SiC those of a C adatom over a second-layer C, which may not be the measured centre, were 2.01 eV too high (62%). Against 46 measured levels of main-group defects in bulk crystals, placed in the middle of such stacks' channels, HSE06 gave a value for 43, and was 0.13 eV off on average (7% of the gap). That missed our marks, but beat predicting no change between like cases. Against 24 measured levels of transition metals placed likewise, HSE06 was 0.18 eV off on average (13% of the gap). That passed our check. Against 9 measured levels in insulators, which are less surely assigned, HSE06 gave a value for 7, and was 0.54 eV off on average (8% of the insulator's calculated gap), mostly too low. That missed our marks, but beat predicting no change between like cases. Against 36 measured valence offsets at insulators, HSE06 was 0.73 eV off on average (36% of their size), mostly too low. That missed our marks, but beat predicting no change between like cases. HSE06's isotropic hyperfine couplings were a median of 22% from 9 measured ones. That missed our marks, but beat predicting no change between like cases. This stack's HSE06 barrier for holes from In₀.₅Ga₀.₅As into amorphous Al₂O₃, as a mean over its interfaces, is 0.50 eV (19%) under one laboratory's measurement. This stack's HSE06 barrier for electrons from the valence edge of In₀.₅Ga₀.₅As into amorphous Al₂O₃, as a mean over its interfaces, is 0.08 eV (2%) under the median of 2 laboratories' measurements. A 4×4 k-mesh moved r²SCAN's formation energies of seven defects by up to 0.03 eV (about 1%) in a stack on Si that is 12 Å wide, and a Si vacancy's by 0.18 eV (about 5%) in one of 11 Å. The search for forms had one round unless the method says two, and it can miss a lower one, above all in a glass. After one round, a harder search put some charge over 0.1 eV lower in r²SCAN in 18 of 70 random defects, by 0.55 eV on average (19% of those formation energies) and up to 1.3. After two, a third round did so in 8 of 50 others, by 0.47 eV on average (23% of those formation energies) and up to 1.0. A state with fewer than two unpaired electrons had our DFT code's light search for lower electronic states, and its standard one lowered none of 180 such states. In 139 defects, VASP's r²SCAN levels on the same structures differed by 0.02 eV on average (0.8% of the first layer's HSE06 gap).", "notes": ["In charge +2 and +1 the atoms ended in different forms in HSE06 and r²SCAN, so part of their difference is one of structure.", "A cell of twice the area moves HSE06's energy of charge 0 by +0.18 eV, so the values aren't converged to better than that.", "In a cell of twice the area, charge +2 relaxed to other bonds, which is part of its change there.", "At a level outside the gap of In₀.₅Ga₀.₅As, one of the two charges would in time give its carrier to those bands. It stays at the defect here, since this thin cell's gap is wider or its own atoms hold it."], "conventions": "Edges, levels and orbitals count from each functional's own valence edge of In₀.₅Ga₀.₅As, where that layer comes nearest to the defect. A formation energy has the Fermi level there, and exchanges atoms with α-Ga and grey As. A solid element has its r²SCAN structure, with rVV10 for As, a dense k-mesh, and no spin unless it's Cr, Mn, Fe, Co or Ni. A hybrid's energy for a metal is a doubtful zero, as the program often warned there of an unstable state, and its search lowered Co and Ni by 0.1 to 0.3 eV an atom. Atoms keep their numbers in the clean stack. The near atoms' places count from the defect's centre, with z across the layers. Each is at its periodic image nearest that, so a bond may cross the cell's edge. An IAO charge is an atom's charge in our DFT code's intrinsic atomic orbitals. A distortion includes any shift of whole layers against each other, which so small a cell can exaggerate.", "the_site_in_the_clean_stack_in_HSE06": {"atoms": [{"atom": "As31", "bonds_angstrom": ["Ga 2.486", "Ga 2.523", "In 2.631", "In 2.636"], "bond_angles_degrees": [104.1, 106.5, 107.5, 108.1, 114.3, 115.6], "iao_charge": -0.17}]}, "band_edges_eV": {"HSE06": {"In₀.₅Ga₀.₅As": {"valence": 0.0, "conduction": 0.52}, "amorphous Al₂O₃": {"valence": -1.9, "conduction": 3.54}}, "HISS": {"In₀.₅Ga₀.₅As": {"valence": 0.0, "conduction": 0.84}, "amorphous Al₂O₃": {"valence": -2.38, "conduction": 4.12}}, "TASK": {"In₀.₅Ga₀.₅As": {"valence": 0.0, "conduction": 0.83}, "amorphous Al₂O₃": {"valence": -1.42, "conduction": 4.7}}, "r²SCAN": {"In₀.₅Ga₀.₅As": {"valence": 0.0, "conduction": 0.19}, "amorphous Al₂O₃": {"valence": -1.29, "conduction": 3.08}}, "G₀W₀ from HSE06, in the bulk crystal, on HSE06's scale, with no like correction to the defect's levels": {"known_error": "G₀W₀'s edges aren't shown to be better than the hybrids'. It has no vertex terms or vibrations, its gap of Si is 1.41 eV, or 26% over the 1.12 measured at room temperature, and a start from r²SCAN made seven crystals' gaps 6 to 15% narrower.", "In₀.₅Ga₀.₅As": {"valence": -0.53, "conduction": 0.14}}}, "lowest held charges as the Fermi level rises through the gap of In₀.₅Ga₀.₅As": {"HSE06": ["0", "−1"], "HISS": ["+1", "0", "−1"], "TASK": ["0", "−1", "−2"], "r²SCAN": ["0", "−1"]}, "charge_transition_levels": [{"charges": "+2/+1", "eV": {"HSE06": -0.24, "HISS": -0.14, "TASK": -0.51, "r²SCAN": -0.43}, "against In₀.₅Ga₀.₅As": {"under the valence edge": ["HSE06", "HISS", "TASK", "r²SCAN"]}, "in_HSE06": {"both_charges_can_be_the_lowest": true, "mass_weighted_distortion_angstrom_root_u": 5.3, "note": "The two charges differ in their bonds, so the distortion and any relaxation energy include that rebonding, which may have a barrier.", "from the edges of In₀.₅Ga₀.₅As, eV": {"over_valence": -0.24, "under_conduction": 0.76}, "from the edges of amorphous Al₂O₃, eV": {"over_valence": 1.66, "under_conduction": 3.77}, "at the fixed atoms of charge +2": {"vertical_level_eV": 0.21, "relaxation_energy_eV": 0.45}, "eV in a cell of twice the area": -0.24}}, {"charges": "+1/0", "eV": {"HSE06": -0.02, "HISS": 0.06, "TASK": -0.12, "r²SCAN": -0.2}, "against In₀.₅Ga₀.₅As": {"under the valence edge": ["HSE06", "TASK", "r²SCAN"], "in the gap": ["HISS"]}, "in_HSE06": {"both_charges_can_be_the_lowest": true, "mass_weighted_distortion_angstrom_root_u": 15.2, "note": "The two charges differ in their bonds, so the distortion and any relaxation energy include that rebonding, which may have a barrier.", "from the edges of In₀.₅Ga₀.₅As, eV": {"over_valence": -0.02, "under_conduction": 0.54}, "from the edges of amorphous Al₂O₃, eV": {"over_valence": 1.88, "under_conduction": 3.55}, "at the fixed atoms of charge +1": {"vertical_level_eV": 0.26, "relaxation_energy_eV": 0.28}, "eV in a cell of twice the area": 0.18}}, {"charges": "0/−1", "eV": {"HSE06": 0.39, "HISS": 0.52, "TASK": 0.22, "r²SCAN": 0.15}, "against In₀.₅Ga₀.₅As": {"in the gap": ["HSE06", "HISS", "TASK", "r²SCAN"]}, "in_HSE06": {"both_charges_can_be_the_lowest": true, "mass_weighted_distortion_angstrom_root_u": 4.5, "note": "The two charges differ in their bonds, so the distortion and any relaxation energy include that rebonding, which may have a barrier.", "from the edges of In₀.₅Ga₀.₅As, eV": {"over_valence": 0.39, "under_conduction": 0.13}, "from the edges of amorphous Al₂O₃, eV": {"over_valence": 2.29, "under_conduction": 3.14}, "at the fixed atoms of charge 0": {"vertical_level_eV": 0.84, "relaxation_energy_eV": 0.44}, "at the fixed atoms of charge −1": {"vertical_level_eV": 0.13, "relaxation_energy_eV": 0.27}, "eV in a cell of twice the area": 0.29}}, {"charges": "−1/−2", "eV": {"HSE06": 0.72, "HISS": 0.88, "TASK": 0.66, "r²SCAN": 0.52}, "against In₀.₅Ga₀.₅As": {"over the conduction edge": ["HSE06", "HISS", "r²SCAN"], "in the gap": ["TASK"]}, "in_HSE06": {"both_charges_can_be_the_lowest": true, "mass_weighted_distortion_angstrom_root_u": 3.0, "from the edges of In₀.₅Ga₀.₅As, eV": {"over_valence": 0.72, "under_conduction": -0.2}, "from the edges of amorphous Al₂O₃, eV": {"over_valence": 2.62, "under_conduction": 2.81}, "at the fixed atoms of charge −1": {"vertical_level_eV": 0.97, "relaxation_energy_eV": 0.25}, "at the fixed atoms of charge −2": {"vertical_level_eV": 0.49, "relaxation_energy_eV": 0.23}, "eV in a cell of twice the area": 0.6}}], "U = E(q+1) + E(q−1) − 2E(q), in eV, by q": {"+1": {"HSE06": 0.22, "HISS": 0.2, "TASK": 0.39, "r²SCAN": 0.23}, "0": {"HSE06": 0.41, "HISS": 0.46, "TASK": 0.34, "r²SCAN": 0.35}, "−1": {"HSE06": 0.33, "HISS": 0.36, "TASK": 0.44, "r²SCAN": 0.38}}, "charge_states": [{"charge": "+2", "formation_energy_eV": {"HSE06": 2.47, "HISS": 2.47, "r²SCAN": 2.72}, "in_HSE06": {"net_spin_moment_mu_B": 0, "atoms": [{"atom": "Ga263", "bonds_angstrom": {"As16": 2.535, "In23": 2.64, "In37": 2.739, "Ga22": 2.831}, "bond_angles_degrees": [52.1, 91.8, 101.3, 107.2, 130.0, 143.4], "iao_charge": -0.09}, {"atom": "In1", "bonds_angstrom": {"O119": 2.064, "O251": 2.065, "O121": 2.125, "As9": 2.578}, "bond_angles_degrees": [84.8, 89.4, 93.2, 105.9, 111.4, 164.1], "iao_charge": 1.02, "iao_charge_in_the_clean_stack": 0.89}, {"atom": "As16", "bonds_angstrom": {"Ga22": 2.372, "Ga8": 2.47, "Ga263": 2.535, "In19": 2.68}, "bond_angles_degrees": [70.4, 99.9, 107.0, 113.9, 118.8, 132.7], "iao_charge": -0.14, "iao_charge_in_the_clean_stack": -0.22}], "new_bonds_angstrom": {"As16–Ga263": 2.53, "Ga22–Ga263": 2.83, "In23–Ga263": 2.64, "In37–Ga263": 2.74}, "broken_bonds_angstrom": {"In1–As16": 4.23}, "largest_move_of_a_host_atom_angstrom": {"within 5 Å": 1.2, "beyond": 0.28}, "localised_orbitals": [{"eV": 0.19, "spin": "both", "filling": 0.0, "share_on_the_near_atoms": 0.72, "largest_shares": {"Ga263": 0.24, "Ga40": 0.14, "As48": 0.05, "In23": 0.04}}], "included_correction_for_periodic_images_eV": 0.17, "near_atoms_angstrom": {"Ga263": [-0.04, -0.07, -0.15], "As16": [1.89, -0.03, -1.79], "In37": [-1.59, 1.52, 1.46], "In23": [-1.84, -1.76, -1.08], "Ga22": [1.16, 2.18, -1.38], "Ga40": [1.28, -1.84, 1.97], "As48": [2.38, 0.04, 3.08], "As32": [2.43, -3.1, 0.23], "Ga8": [0.88, -1.3, -3.65], "As30": [2.49, 3.23, 0.3], "As12": [-3.33, 0.08, -2.38], "As15": [-0.45, -3.18, -2.79], "O120": [0.02, 0.17, -4.36], "As45": [-0.27, 2.99, 3.18], "In19": [4.03, -1.42, -0.97], "As13": [-0.33, 3.28, -2.95], "As47": [-0.38, -2.99, 3.26], "In1": [4.66, 1.51, -4.59], "As9": [5.61, 2.87, -2.63], "O251": [3.47, 0.78, -6.12], "O119": [5.76, -0.23, -4.66], "O121": [5.33, 2.91, -6.05]}}, "change of HSE06's formation energy in a cell of twice the area, eV": -0.02, "higher_forms_without_the_electronic_search": {"HSE06": [{"eV_higher": 0.07, "net_spin_moment_mu_B": 0, "new_bonds_angstrom": {"Ga22–Ga263": 2.46, "In23–Ga263": 2.69}}], "r²SCAN": [{"eV_higher": 0.06, "net_spin_moment_mu_B": 0, "new_bonds_angstrom": {"As16–Ga263": 2.57, "Ga22–Ga263": 2.68, "In23–Ga263": 2.7, "In37–Ga263": 2.76, "Ga40–Ga263": 2.71}, "broken_bonds_angstrom": {"In1–As16": 4.07}}, {"eV_higher": 0.16, "net_spin_moment_mu_B": 0, "new_bonds_angstrom": {"As16–Ga263": 2.54, "In23–Ga263": 2.6, "Ga40–Ga263": 2.41}, "broken_bonds_angstrom": {"In1–As16": 3.99}}]}}, {"charge": "+1", "formation_energy_eV": {"HSE06": 2.23, "HISS": 2.34, "r²SCAN": 2.29}, "in_HSE06": {"net_spin_moment_mu_B": 1, "atoms": [{"atom": "Ga263", "bonds_angstrom": {"Ga40": 2.577, "As16": 2.583, "In23": 2.666, "Ga22": 2.671, "In37": 2.776}, "iao_charge": -0.21}, {"atom": "In1", "bonds_angstrom": {"O119": 2.066, "O251": 2.073, "O121": 2.137, "As9": 2.578}, "bond_angles_degrees": [83.9, 87.9, 93.3, 107.5, 110.3, 164.3], "iao_charge": 1.01, "iao_charge_in_the_clean_stack": 0.89}, {"atom": "As16", "bonds_angstrom": {"Ga22": 2.406, "Ga8": 2.442, "Ga263": 2.583, "In19": 2.65}, "bond_angles_degrees": [64.6, 97.4, 106.4, 106.5, 117.9, 135.4], "iao_charge": -0.15, "iao_charge_in_the_clean_stack": -0.22}], "new_bonds_angstrom": {"As16–Ga263": 2.58, "Ga22–Ga263": 2.67, "In23–Ga263": 2.67, "In37–Ga263": 2.78, "Ga40–Ga263": 2.58}, "broken_bonds_angstrom": {"In1–As16": 4.09}, "largest_move_of_a_host_atom_angstrom": {"within 5 Å": 1.09, "beyond": 0.25}, "hirshfeld_spins": {"Ga263": 0.23, "Ga40": 0.14, "In23": 0.11, "As48": 0.08}, "hyperfine_couplings_MHz": [{"atom": "In23", "isotope": "In-115", "isotropic": 636.2, "principal_values": [584.9, 589.7, 733.8]}, {"atom": "Ga40", "isotope": "Ga-69", "isotropic": 184.9, "principal_values": [135.9, 138.6, 280.2]}, {"atom": "As48", "isotope": "As-75", "isotropic": 83.1, "principal_values": [54.8, 57.4, 137.1]}, {"atom": "Ga263", "isotope": "Ga-69", "isotropic": -27.8, "principal_values": [-107.2, -103.7, 127.4]}], "localised_orbitals": [{"eV": 0.21, "spin": "down", "filling": 0.0, "share_on_the_near_atoms": 0.69, "largest_shares": {"Ga263": 0.2, "Ga40": 0.13, "In23": 0.1, "As48": 0.07}}], "included_correction_for_periodic_images_eV": 0.03, "near_atoms_angstrom": {"Ga263": [0.1, -0.18, -0.08], "In37": [-1.54, 1.52, 1.38], "Ga22": [0.94, 2.1, -1.19], "Ga40": [1.13, -1.64, 1.77], "As16": [1.97, 0.03, -1.84], "In23": [-1.87, -1.64, -1.12], "Ga8": [0.9, -1.27, -3.61], "As48": [2.42, 0.02, 3.12], "As32": [2.45, -3.11, 0.28], "As30": [2.48, 3.21, 0.31], "As12": [-3.4, 0.11, -2.43], "As15": [-0.45, -3.15, -2.75], "As45": [-0.26, 2.97, 3.16], "O120": [-0.01, 0.15, -4.35], "In19": [4.0, -1.44, -0.96], "As47": [-0.31, -2.95, 3.22], "As13": [-0.34, 3.25, -2.92], "In1": [4.63, 1.51, -4.57], "As9": [5.59, 2.89, -2.62], "O251": [3.45, 0.79, -6.12], "O119": [5.72, -0.24, -4.68], "O121": [5.31, 2.9, -6.05]}}, "change of HSE06's formation energy in a cell of twice the area, eV": -0.02, "higher_forms_without_the_electronic_search": {"HSE06": [{"eV_higher": 0.03, "net_spin_moment_mu_B": 1, "new_bonds_angstrom": {"Ga22–Ga263": 2.45, "In23–Ga263": 2.68, "Ga40–Ga263": 2.6}}], "r²SCAN": [{"eV_higher": 0.08, "net_spin_moment_mu_B": 1, "new_bonds_angstrom": {"As16–Ga263": 2.62, "Ga22–Ga263": 2.62, "In23–Ga263": 2.66, "In37–Ga263": 2.77, "Ga40–Ga263": 2.55}, "broken_bonds_angstrom": {"In1–As16": 3.99}}]}}, {"charge": "0", "formation_energy_eV": {"HSE06": 2.21, "HISS": 2.4, "r²SCAN": 2.08}, "in_HSE06": {"net_spin_moment_mu_B": 0, "atoms": [{"atom": "Ga263", "bonds_angstrom": {"Ga22": 2.439, "Ga40": 2.451, "In23": 2.598}, "bond_angles_degrees": [109.3, 120.1, 124.5], "iao_charge": -0.16}], "new_bonds_angstrom": {"Ga22–Ga263": 2.44, "In23–Ga263": 2.6, "Ga40–Ga263": 2.45}, "largest_move_of_a_host_atom_angstrom": {"within 5 Å": 0.34, "beyond": 0.08}, "localised_orbitals": [{"eV": 0.8, "spin": "both", "filling": 0.0, "share_on_the_near_atoms": 0.65, "largest_shares": {"In37": 0.22, "Ga263": 0.22, "As26": 0.05, "As45": 0.05}}], "included_correction_for_periodic_images_eV": -0.01, "near_atoms_angstrom": {"Ga263": [0.0, 0.0, 0.0], "Ga22": [1.12, 1.77, -1.25], "Ga40": [1.05, -1.31, 1.79], "In23": [-1.86, -1.42, -1.13], "In37": [-2.0, 1.73, 1.86], "As32": [2.4, -2.84, 0.23], "As16": [2.67, 0.37, -2.57], "Ga8": [1.09, -1.16, -3.61], "As15": [-0.37, -2.97, -2.71], "As30": [2.5, 3.18, 0.22], "As48": [2.53, 0.09, 3.21], "As12": [-3.46, 0.16, -2.49], "As13": [-0.21, 3.16, -2.88], "As47": [-0.25, -2.88, 3.2], "O120": [0.0, 0.15, -4.35], "As45": [-0.18, 3.01, 3.17], "In19": [4.05, -1.32, -1.15]}}, "change of HSE06's formation energy in a cell of twice the area, eV": 0.18}, {"charge": "−1", "formation_energy_eV": {"HSE06": 2.6, "HISS": 2.92, "r²SCAN": 2.23}, "in_HSE06": {"net_spin_moment_mu_B": 1, "atoms": [{"atom": "Ga263", "bonds_angstrom": {"Ga22": 2.433, "Ga40": 2.44, "In23": 2.581, "In37": 2.744}, "bond_angles_degrees": [98.1, 102.2, 105.6, 107.4, 118.4, 121.1], "iao_charge": -0.32}], "new_bonds_angstrom": {"Ga22–Ga263": 2.43, "In23–Ga263": 2.58, "In37–Ga263": 2.74, "Ga40–Ga263": 2.44}, "largest_move_of_a_host_atom_angstrom": {"within 5 Å": 0.11, "beyond": 0.06}, "hirshfeld_spins": {"In37": 0.23, "Ga263": 0.22, "As26": 0.07, "As32": 0.06}, "hyperfine_couplings_MHz": [{"atom": "In37", "isotope": "In-115", "isotropic": 1040.9, "principal_values": [934.2, 937.2, 1251.4]}, {"atom": "Ga263", "isotope": "Ga-69", "isotropic": 14.8, "principal_values": [-54.0, -53.3, 151.7]}, {"atom": "As32", "isotope": "As-75", "isotropic": 59.6, "principal_values": [35.9, 36.9, 105.9]}, {"atom": "As45", "isotope": "As-75", "isotropic": 49.9, "principal_values": [30.3, 32.7, 86.7]}], "localised_orbitals": [{"eV": 0.03, "spin": "up", "filling": 1.0, "share_on_the_near_atoms": 0.61, "largest_shares": {"Ga263": 0.16, "Ga40": 0.09, "In23": 0.08, "As48": 0.06}}, {"eV": 0.11, "spin": "down", "filling": 1.0, "share_on_the_near_atoms": 0.64, "largest_shares": {"Ga263": 0.17, "Ga40": 0.1, "In23": 0.08, "As48": 0.06}}, {"eV": 0.18, "spin": "up", "filling": 1.0, "share_on_the_near_atoms": 0.65, "largest_shares": {"Ga263": 0.17, "In37": 0.15, "As32": 0.07, "As26": 0.06}}, {"eV": 0.91, "spin": "down", "filling": 0.0, "share_on_the_near_atoms": 0.7, "largest_shares": {"Ga263": 0.2, "In37": 0.2, "As26": 0.06, "As32": 0.05}}], "included_correction_for_periodic_images_eV": 0.04, "near_atoms_angstrom": {"Ga263": [-0.09, 0.08, 0.08], "Ga22": [1.12, 1.72, -1.24], "Ga40": [1.05, -1.32, 1.72], "In23": [-1.84, -1.41, -1.1], "In37": [-1.82, 1.52, 1.65], "As16": [2.7, 0.36, -2.58], "As32": [2.43, -2.86, 0.23], "Ga8": [1.1, -1.17, -3.59], "As15": [-0.37, -2.97, -2.69], "As30": [2.49, 3.16, 0.22], "As48": [2.51, 0.09, 3.2], "As12": [-3.46, 0.16, -2.48], "As13": [-0.21, 3.15, -2.86], "As47": [-0.25, -2.86, 3.18], "O120": [0.01, 0.15, -4.34], "As45": [-0.23, 3.0, 3.16], "In19": [4.05, -1.32, -1.14]}}, "change of HSE06's formation energy in a cell of twice the area, eV": 0.08}, {"charge": "−2", "formation_energy_eV": {"HSE06": 3.33, "HISS": 3.8, "r²SCAN": 2.75}, "in_HSE06": {"net_spin_moment_mu_B": 0, "atoms": [{"atom": "Ga263", "bonds_angstrom": {"Ga40": 2.402, "Ga22": 2.415, "In23": 2.559, "In37": 2.561}, "bond_angles_degrees": [99.1, 105.0, 107.4, 108.3, 116.7, 118.3], "iao_charge": -0.44}], "new_bonds_angstrom": {"Ga22–Ga263": 2.42, "In23–Ga263": 2.56, "In37–Ga263": 2.56, "Ga40–Ga263": 2.4}, "largest_move_of_a_host_atom_angstrom": {"within 5 Å": 0.14, "beyond": 0.08}, "localised_orbitals": [{"eV": 0.39, "spin": "both", "filling": 1.0, "share_on_the_near_atoms": 0.65, "largest_shares": {"Ga263": 0.17, "Ga40": 0.11, "In23": 0.1, "As48": 0.06}}, {"eV": 0.56, "spin": "both", "filling": 1.0, "share_on_the_near_atoms": 0.68, "largest_shares": {"Ga263": 0.18, "In37": 0.17, "As26": 0.06, "As32": 0.06}}], "included_correction_for_periodic_images_eV": 0.18, "near_atoms_angstrom": {"Ga263": [-0.13, 0.11, 0.13], "Ga40": [1.08, -1.34, 1.61], "Ga22": [1.13, 1.66, -1.24], "In23": [-1.8, -1.4, -1.08], "In37": [-1.77, 1.46, 1.56], "As16": [2.72, 0.35, -2.6], "As32": [2.47, -2.91, 0.22], "Ga8": [1.11, -1.18, -3.57], "As30": [2.47, 3.15, 0.23], "As48": [2.48, 0.08, 3.17], "As15": [-0.36, -2.98, -2.69], "As12": [-3.45, 0.17, -2.46], "As13": [-0.2, 3.14, -2.84], "As47": [-0.24, -2.83, 3.16], "O120": [0.02, 0.14, -4.33], "As45": [-0.29, 3.02, 3.17], "In19": [4.06, -1.33, -1.14]}}, "change of HSE06's formation energy in a cell of twice the area, eV": -0.04}], "charges_tried_and_not_held": {"r²SCAN": {"+4": "a hole lay in the stack's own filled states, wholly or in part", "+3": "a hole lay in the stack's own filled states, wholly or in part"}}, "agreement_of_the_functionals": {"formation_energies_of_one_sign": "5 of 5"}, "run_times": ["r²SCAN relaxation in our DFT code (262 atoms): 176 s on 16 vCPUs (AMD EPYC).", "search of the defect's forms with the learned potential PET-MAD, 2 runs (262 atoms): 99 to 220 s each on 16 vCPUs (AMD EPYC, Intel Xeon).", "r²SCAN single point with a search for lower states in our DFT code (262 atoms): 114 s on 32 vCPUs (AMD EPYC).", "r²SCAN rough single points on the proposed forms in our DFT code, 4 runs (262 atoms): 46 to 322 s each on 16 vCPUs (AMD EPYC, AMD EPYC 9755, Intel Xeon).", "r²SCAN relaxation in our DFT code, 34 runs (262 atoms): 13 to 41 s each on one H100.", "relaxations with a learned potential, and not DFT, 10 runs (262 atoms): 6 to 15 s each on one shared H100.", "r²SCAN single point with a search for lower states in our DFT code, 5 runs (262 atoms): 16 to 22 s each on one H100.", "HSE06 relaxation in our DFT code (262 atoms): 330 s on 32 vCPUs (AMD EPYC).", "HSE06 single point with a search for lower states in our DFT code (262 atoms): 55 s on one H200.", "HSE06 relaxation in our DFT code, 13 runs (262 to 524 atoms): 20 to 163 s each on one H100.", "HSE06 single point with a search for lower states in our DFT code, 11 runs (262 atoms): 54 to 118 s each on one H100.", "HISS single point with a search for lower states in our DFT code, 6 runs (262 atoms): 70 to 74 s each on one H100.", "TASK single point with a search for lower states in our DFT code, 5 runs (262 atoms): 16 to 22 s each on one H100.", "TASK single point with a search for lower states in our DFT code (262 atoms): 143 s on 32 vCPUs (AMD EPYC).", "HSE06 relaxation in our DFT code (524 atoms): 81 s on one H200."]}